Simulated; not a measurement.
{"formula": "Sr2ZnPtO6", "space_group": "R-3", "property": "band gap", "method": {"name": "HSE06, without phonons or spin–orbit coupling", "program": "dft", "known_error": "In our one test on a magnet of a 4d or 5d metal HSE06's gap was about 2 eV wider than the measured one, and in 44 magnetic insulators of 3d metals it missed by 0.7 eV on average."}, "notes": ["The least direct gap is taken within one spin.", "HSE06's band edges were sought on its k-mesh, at points where the ground state's bands lie at or near their edges, and where its own levels pointed to a narrower gap. So a place that symmetry doesn't fix is usually taken from those bands, and is only rough.", "HSE06 with spin–orbit coupling isn't set up here for magnets.", "Spin–orbit coupling, which is left out, may change this gap.", "Coordinates of k are in the reciprocal axes of the conventional cell.", "The remaining notes are on the crystal's structure and ground state.", "Without a U, r²SCAN can turn an insulating oxide or halide with moments into a metal.", "The magnetic orders were compared without spin–orbit coupling, which is strong on Pt, and can change which is lowest.", "r²SCAN can give a metal moments that are too large, or that the real one lacks, and can choose the wrong order."], "caution": "Some of these results are doubtful; see the notes after them.", "structure": {"cell": {"a": 5.643, "c": 13.498}, "sites": [["Sr", "6c", 0, 0, 0.2498], ["Zn", "3a", 0, 0, 0], ["Pt", "3b", 0, 0, 0.5], ["O", "18f", 0.0101, 0.4522, 0.2488]], "relaxed_in": "r²SCAN", "starting_structure": "a calculated one from the Open Quantum Materials Database"}, "values": {"band_gap_eV": 0.57, "gap_type": "indirect", "valence_top_at": "near k = (0.25, 0.17, 1.33)", "conduction_bottom_at": "zone-boundary point k = (0.5, 0, 0.5)", "least_direct_gap_eV": 0.73, "least_direct_gap_at": "near k = (0.56, −0.08, 0.18)", "band_gap_with_spin_orbit_eV": null, "sizes_of_the_largest_moments_within_atomic_spheres_μB": {"Pt": 0.67, "O": 0.17}}, "ground_state": {"method": "r²SCAN", "program": "dft", "energy_above_hull_meV_per_atom": 34, "band_gap_eV": 0.0, "band_gap_with_spin_orbit_eV": 0.0, "magnetic_order": "ferromagnetic"}, "notes_on_the_results": {"notes": ["Both edges belong to the minority spin.", "HSE06 can hold up moments and open a false gap in a compound of a 4d or 5d metal that is really a metal, as many ruthenates and molybdates are.", "The structure was relaxed as a metal's, since r²SCAN leaves it no gap.", "The remaining notes are on the crystal's structure and ground state.", "By the formula's charges, its Pt has four 5d electrons, and in an octahedron spin–orbit coupling usually leaves such an ion with no moment (J = 0). So the real crystal may well have no moments on Pt, and no order of them. In our tests K₂OsBr₆ and Ba₂YIrO₆ kept their moments even with the coupling, though both are really non-magnetic (Warzanowski et al., doi:10.1103/PhysRevB.108.125120, 2023; and Hammerath et al., arXiv:1707.06027, 2017)."]}, "run_times": {"this_property": ["HSE06 single point with band energies, 5 runs (10 atoms, 5×5×5 k-mesh, spin-polarised): from 52 s (bands at 12 k-points) to 94 s (bands at 15 k-points) on 16 vCPUs (AMD EPYC), summing to 5.8 min.", "PBEsol+U single point, 4 runs (10 atoms, 3×3×3 k-mesh, spin-polarised): 6 to 11 s each on 4 vCPUs (AMD EPYC), summing to 36 s.", "PBEsol+U search for the lowest filling of the orbitals (10 atoms, 3×3×3 k-mesh, spin-polarised, light settings): 27 s on 4 vCPUs (AMD EPYC).", "HSE06 single point with band energies (10 atoms, 5×5×5 k-mesh, bands at 12 k-points, spin-polarised): 4.5 min on 16 vCPUs (AMD EPYC).", "Together these used 2.8 vCPU-hours."]}}